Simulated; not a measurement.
{"material": "amorphous SiO₂/largely crystalline HfO₂ with an oxide layer of 75% Zr and 25% Na", "family": "dipole layers between amorphous silica and largely crystalline hafnia", "design": {"dopant": "Zr", "codopant": "Na", "share": 25}, "added_cations_1e14_per_cm2": {"Na": 1.81, "Zr": 5.44}, "method": "Learned potentials made this structure. NEP89 quenched the two films, and PET-MAD relaxed them, and then, with every mass set to 25 u, melted the middle of the stack at 5000 K, held it at 3200 K for 4.5 ps, cooled it to 1400 K in 9 ps and then to 100 K, and relaxed it. r²SCAN at 500 eV (PAW, Γ point, dipole correction) then relaxed it for up to 12 steps, towards 0.12 eV/Å. Atoms tagged 0 stayed where the potentials put them, and those tagged 2 moved as one body. The undoped stacks' and crystalline oxides' values were calculated beforehand in the DFT code, with the same PAW files. A threshold shift is the vacuum step of a blank, which is the same stack with a layer of HfO₂, less this stack's.", "check_against_measurements": "This method missed its check: for six elements, differences between mean shifts were 0.32 V off, where 0.25 was allowed and predicting no change gives 0.44. That supports a large change's direction, and not its size. The other quantities are unchecked. No measured shift was compared for Na. No measured shift was compared for Zr.", "limits": "There is no silicon channel, gate metal or fixed charge, and the layer was put at the interface by hand. The potentials have no explicit long-range electrostatics. PET-MAD's energies favour large dipoles more than r²SCAN's do, so it probably exaggerates differences between layers. The slab's free faces can set its gap. The melt's height is fixed by an assumed volume for each oxide, which the added thickness mostly repeats.", "note": "This is one small glass. Its step scatters from glass to glass by 0.6 to 1.2 V, depending on the layer, so only the mean of many is a prediction. A state's shares are as the DFT code divides it among the atoms, and another division would give other shares.", "zero_of_the_shifts": "The blank only adds HfO₂ to HfO₂, which should shift nothing, yet its vacuum step lies 0.26 ± 0.05 V from that of the stack with no layer, for an unknown cause. So the zero of these shifts is unsure by about that much, and those from the blank were mostly more negative than the measured ones.", "threshold_shift_of_all_cells_V": {"mean": -0.462, "standard_error": 0.076, "cells": 128, "mean_from_the_stack_with_no_layer": -0.198}, "r2SCAN": {"vacuum_step_hafnia_less_silica_eV": -1.043, "slab_gap_eV": 4.396, "highest_filled_state_shares": {"O": 0.96, "Si": 0.0, "Hf": 0.04, "Na": 0.0, "Zr": 0.0}, "lowest_empty_state_shares": {"O": 0.38, "Si": 0.0, "Hf": 0.62, "Na": 0.0, "Zr": 0.0}, "threshold_shift_V": -0.634, "largest_force_left_eV_per_angstrom": 0.054, "dopants": {"Na": {"effective_coordination_number": 4.7, "oxygen_bond_angstrom": 2.5, "share_of_its_oxygens_on_Si": 0.36, "share_of_its_oxygens_on_Hf": 0.73}, "Zr": {"effective_coordination_number": 5.13, "oxygen_bond_angstrom": 2.054, "share_of_its_oxygens_on_Si": 0.56, "share_of_its_oxygens_on_Hf": 0.44}}, "Si_O_Si_bridges": 41, "oxygens_on_one_Si": 14, "O_O_bonds": 0}, "structure_from_the_learned_potentials": {"cell_angstrom": [10.5, 10.5, 29.0], "elements": "O O O O Si O O Si Si Si O O Si O O O O Si Si O O O O O Si Si O Si O O O O O Si Si Si O Si Si Si Si O O O O O O Si O O O O O O O O O O Si Si Si O O Si O O Si O O O Si O O O Hf O O Hf O O O Hf O O Hf O Hf Hf O O O O Hf Hf Hf O O O Hf Hf O O O O O O O Hf Hf Hf Hf O O Hf Hf O O O O Hf O O Hf Hf O Hf O Hf O O O Hf O O O O O O Hf O O O O O Na O O O Zr Zr O O O Zr O O O Zr O O Zr Zr Na O O", "tags": "010010111110011101101110100110101000000001110010011010100001000001101110212112121222212221121112211222222211111112221111121121121212121222221211111111111111111111111", "positions_angstrom": [[6.782, 2.084, 7.442], [7.555, 8.244, 10.709], [2.41, 1.189, 8.239], [6.141, 0.869, 5.202], [1.518, 4.019, 14.848], [6.708, 7.78, 6.471], [8.669, 3.601, 14.464], [9.316, 2.266, 11.147], [10.092, 4.988, 9.773], [8.424, 5.193, 14.109], [2.587, 2.774, 12.072], [4.824, 8.987, 5.323], [7.979, 6.825, 6.889], [5.147, 2.352, 11.9], [4.882, 6.056, 9.799], [10.176, 8.167, 10.321], [10.348, 5.186, 8.124], [2.465, 0.427, 9.66], [8.752, 7.516, 9.842], [9.706, 1.882, 7.845], [1.375, 0.417, 10.828], [5.438, 7.426, 12.045], [8.79, 5.904, 10.13], [5.014, 4.557, 7.639], [5.299, 0.943, 10.991], [10.426, 5.354, 6.509], [1.465, 5.712, 6.057], [0.537, 5.81, 12.549], [2.272, 9.313, 9.205], [2.702, 5.34, 8.335], [0.69, 5.517, 10.935], [10.083, 3.88, 5.952], [9.944, 3.437, 10.177], [9.359, 0.531, 8.679], [7.016, 2.098, 5.829], [4.957, 0.007, 5.93], [5.346, 5.989, 5.381], [6.513, 0.741, 8.299], [1.21, 9.049, 7.963], [5.143, 7.518, 5.99], [9.977, 2.309, 6.298], [5.821, 10.11, 11.704], [10.137, 1.855, 12.495], [0.501, 4.661, 15.898], [9.336, 6.486, 6.013], [7.905, 10.429, 8.318], [3.855, 0.624, 10.397], [2.366, 6.455, 7.208], [0.948, 1.643, 5.963], [7.102, 8.803, 13.417], [6.223, 1.296, 9.756], [7.331, 5.355, 7.078], [3.007, 7.279, 11.115], [8.602, 1.874, 5.489], [3.909, 3.608, 9.909], [1.222, 7.476, 7.753], [6.362, 3.542, 5.429], [3.753, 7.246, 6.854], [2.174, 0.802, 6.643], [4.375, 6.463, 11.295], [5.979, 4.816, 6.359], [10.334, 9.829, 8.238], [5.356, 10.391, 7.528], [4.13, 4.898, 8.956], [1.809, 9.721, 6.615], [0.923, 2.554, 14.483], [3.883, 3.485, 11.534], [3.577, 0.885, 5.823], [9.292, 0.922, 10.224], [4.244, 4.992, 12.084], [6.548, 8.641, 11.928], [8.545, 7.534, 8.208], [7.581, 5.611, 21.971], [2.106, 4.152, 19.507], [2.329, 6.73, 22.268], [4.14, 2.128, 17.889], [1.962, 7.235, 19.096], [9.331, 1.478, 22.269], [2.452, 8.216, 15.95], [7.579, 8.137, 21.779], [3.195, 1.036, 14.33], [4.079, 4.146, 23.368], [4.071, 2.889, 21.785], [5.829, 8.102, 23.731], [2.329, 1.481, 22.269], [0.403, 0.096, 14.409], [5.831, 6.728, 22.263], [4.078, 9.395, 23.366], [2.332, 5.296, 23.798], [6.979, 8.357, 15.995], [8.353, 5.862, 15.598], [0.576, 8.136, 21.782], [7.695, 8.139, 19.674], [9.558, 1.609, 14.693], [3.802, 3.049, 19.666], [5.832, 5.294, 23.791], [0.577, 2.887, 21.787], [10.137, 4.094, 18.772], [8.79, 7.824, 16.641], [5.83, 1.479, 22.268], [9.33, 2.851, 23.739], [2.327, 8.103, 23.737], [5.829, 0.043, 23.794], [2.33, 0.045, 23.795], [4.079, 0.364, 21.975], [7.579, 2.886, 21.784], [7.666, 1.224, 13.954], [9.313, 4.408, 16.879], [7.268, 2.806, 19.579], [0.642, 2.549, 19.626], [5.341, 0.354, 18.322], [5.531, 4.136, 19.687], [9.406, 6.812, 20.191], [0.579, 9.392, 23.366], [7.58, 9.391, 23.364], [9.33, 0.041, 23.796], [5.561, 2.892, 14.793], [10.031, 8.032, 15.161], [7.276, 1.413, 18.157], [9.14, 0.644, 17.882], [6.486, 9.558, 19.236], [7.58, 0.362, 21.977], [0.423, 5.953, 19.238], [6.075, 5.708, 18.528], [9.329, 8.1, 23.734], [3.244, 7.831, 17.688], [7.524, 4.214, 18.101], [7.581, 4.145, 23.364], [10.064, 6.371, 17.567], [9.329, 5.294, 23.793], [5.622, 1.625, 20.097], [0.58, 4.143, 23.37], [2.404, 1.6, 20.195], [5.828, 2.854, 23.736], [4.608, 6.428, 17.441], [0.58, 0.36, 21.976], [0.582, 5.609, 21.977], [2.328, 2.853, 23.741], [9.332, 6.728, 22.264], [4.071, 8.139, 21.781], [9.16, 1.831, 20.025], [4.079, 5.613, 21.976], [0.901, 7.381, 12.827], [2.974, 3.798, 15.477], [5.904, 6.807, 14.572], [1.515, 4.953, 13.493], [6.065, 6.857, 20.133], [2.111, 9.569, 12.796], [4.063, 2.11, 15.691], [6.93, 10.074, 15.055], [8.722, 10.454, 15.983], [5.454, 0.354, 16.243], [7.567, 6.925, 18.091], [6.846, 3.038, 13.306], [0.527, 1.006, 18.391], [9.081, 9.118, 18.315], [7.859, 2.76, 11.594], [1.482, 8.552, 11.198], [6.962, 5.111, 13.439], [3.775, 9.573, 18.368], [1.189, 8.726, 14.506], [1.687, 1.161, 12.963], [1.653, 9.792, 19.742], [9.503, 5.698, 13.045], [9.427, 2.352, 16.626]]}, "structure_after_r2SCAN": {"cell_angstrom": [10.5, 10.5, 29.0], "elements": "O O O O Si O O Si Si Si O O Si O O O O Si Si O O O O O Si Si O Si O O O O O Si Si Si O Si Si Si Si O O O O O O Si O O O O O O O O O O Si Si Si O O Si O O Si O O O Si O O O Hf O O Hf O O O Hf O O Hf O Hf Hf O O O O Hf Hf Hf O O O Hf Hf O O O O O O O Hf Hf Hf Hf O O Hf Hf O O O O Hf O O Hf Hf O Hf O Hf O O O Hf O O O O O O Hf O O O O O Na O O O Zr Zr O O O Zr O O O Zr O O Zr Zr Na O O", "tags": "010010111110011101101110100110101000000001110010011010100001000001101110212112121222212221121112211222222211111112221111121121121212121222221211111111111111111111111", "positions_angstrom": [[6.782, 2.084, 7.442], [7.491, 8.219, 10.658], [2.41, 1.189, 8.239], [6.141, 0.869, 5.202], [1.465, 3.977, 14.848], [6.708, 7.78, 6.471], [8.605, 3.566, 14.486], [9.27, 2.262, 11.138], [10.072, 4.977, 9.766], [8.386, 5.148, 14.068], [2.534, 2.762, 12.03], [4.824, 8.987, 5.323], [7.979, 6.825, 6.889], [5.098, 2.327, 11.888], [4.877, 6.054, 9.8], [10.128, 8.164, 10.325], [10.348, 5.186, 8.124], [2.435, 0.42, 9.659], [8.722, 7.498, 9.839], [9.706, 1.882, 7.845], [1.323, 0.426, 10.795], [5.407, 7.407, 12.053], [8.767, 5.889, 10.123], [5.014, 4.557, 7.639], [5.262, 0.92, 10.986], [10.426, 5.354, 6.509], [1.465, 5.712, 6.057], [0.52, 5.762, 12.537], [2.269, 9.302, 9.205], [2.702, 5.34, 8.335], [0.68, 5.499, 10.917], [10.083, 3.88, 5.952], [9.91, 3.429, 10.175], [9.359, 0.531, 8.679], [7.016, 2.098, 5.829], [4.957, 0.007, 5.93], [5.346, 5.989, 5.381], [6.513, 0.741, 8.299], [1.21, 9.049, 7.963], [5.143, 7.518, 5.99], [9.977, 2.309, 6.298], [5.782, 10.083, 11.692], [10.08, 1.852, 12.488], [0.43, 4.597, 15.896], [9.336, 6.486, 6.013], [7.905, 10.429, 8.318], [3.818, 0.588, 10.409], [2.366, 6.455, 7.208], [0.948, 1.643, 5.963], [7.129, 8.782, 13.36], [6.18, 1.278, 9.75], [7.331, 5.355, 7.078], [2.982, 7.241, 11.121], [8.602, 1.874, 5.489], [3.9, 3.597, 9.89], [1.222, 7.476, 7.753], [6.362, 3.542, 5.429], [3.753, 7.246, 6.854], [2.174, 0.802, 6.643], [4.354, 6.437, 11.296], [5.979, 4.816, 6.359], [10.334, 9.829, 8.238], [5.356, 10.391, 7.528], [4.13, 4.898, 8.956], [1.809, 9.721, 6.615], [0.872, 2.514, 14.471], [3.842, 3.462, 11.513], [3.577, 0.885, 5.823], [9.263, 0.918, 10.22], [4.217, 4.965, 12.072], [6.52, 8.617, 11.901], [8.545, 7.534, 8.208], [7.391, 5.514, 21.873], [1.957, 4.036, 19.41], [2.139, 6.633, 22.17], [3.978, 1.999, 17.803], [1.842, 7.097, 19.083], [9.141, 1.381, 22.171], [2.319, 8.139, 15.94], [7.389, 8.04, 21.681], [3.146, 1.007, 14.246], [3.889, 4.049, 23.27], [3.881, 2.792, 21.687], [5.639, 8.005, 23.633], [2.139, 1.384, 22.171], [0.35, 0.067, 14.384], [5.641, 6.631, 22.165], [3.888, 9.298, 23.268], [2.142, 5.199, 23.7], [6.898, 8.32, 15.917], [8.288, 5.834, 15.54], [0.386, 8.039, 21.684], [7.525, 8.031, 19.585], [9.502, 1.553, 14.69], [3.642, 2.942, 19.574], [5.642, 5.197, 23.693], [0.387, 2.79, 21.688], [9.988, 4.013, 18.725], [8.697, 7.765, 16.594], [5.64, 1.382, 22.17], [9.14, 2.754, 23.641], [2.137, 8.006, 23.639], [5.639, -0.054, 23.696], [2.14, -0.052, 23.697], [3.889, 0.267, 21.877], [7.389, 2.79, 21.685], [7.616, 1.201, 13.92], [9.2, 4.333, 16.82], [7.088, 2.723, 19.473], [0.488, 2.448, 19.541], [5.197, 0.249, 18.233], [5.362, 4.036, 19.56], [9.204, 6.707, 20.107], [0.389, 9.295, 23.268], [7.39, 9.294, 23.266], [9.14, -0.056, 23.698], [5.51, 2.87, 14.775], [9.939, 7.996, 15.113], [7.108, 1.354, 18.051], [8.984, 0.56, 17.864], [6.378, 9.506, 19.164], [7.39, 0.265, 21.879], [0.26, 5.859, 19.202], [5.932, 5.614, 18.416], [9.139, 8.003, 23.636], [3.109, 7.686, 17.655], [7.395, 4.137, 18.011], [7.391, 4.048, 23.266], [9.937, 6.302, 17.527], [9.138, 5.197, 23.695], [5.446, 1.527, 19.998], [0.39, 4.046, 23.272], [2.244, 1.496, 20.104], [5.638, 2.757, 23.638], [4.477, 6.316, 17.313], [0.39, 0.263, 21.878], [0.392, 5.512, 21.879], [2.138, 2.756, 23.643], [9.142, 6.631, 22.166], [3.881, 8.042, 21.683], [8.984, 1.728, 19.915], [3.889, 5.516, 21.878], [0.857, 7.337, 12.806], [2.924, 3.762, 15.476], [5.856, 6.749, 14.537], [1.496, 4.916, 13.493], [5.891, 6.757, 20.019], [2.024, 9.54, 12.765], [3.996, 2.055, 15.639], [6.856, 10.037, 14.995], [8.634, 10.4, 15.94], [5.344, 0.279, 16.162], [7.408, 6.848, 17.978], [6.792, 2.998, 13.288], [0.384, 0.873, 18.347], [8.943, 9.035, 18.27], [7.804, 2.741, 11.566], [1.446, 8.507, 11.18], [6.934, 5.065, 13.381], [3.673, 9.422, 18.307], [1.098, 8.686, 14.482], [1.619, 1.143, 12.924], [1.575, 9.692, 19.64], [9.486, 5.603, 13.008], [9.352, 2.277, 16.617]]}, "run_times": ["melt and quench of 2 cells with the learned potential PET-MAD, 64 runs (165 atoms): 2,110 to 6,546 s each on 4 vCPUs (AMD EPYC, Intel Xeon).", "r²SCAN relaxation, 128 runs (165 atoms): 109 to 1,124 s each on 16 vCPUs (AMD EPYC, Intel Xeon).", "HSE06 single point, 4 runs (165 atoms): 453 to 757 s each on 16 vCPUs (AMD EPYC)."]}